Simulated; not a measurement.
{"formula": "ZnTe", "space_group": "F-43m", "property": "point defect", "of": {"defect": "Te vacancy"}, "method": {"name": "HSE06 supercell at one k-point, with the atoms held where r²SCAN+rVV10 left them after a search in PBEsol, and corrected for its size", "program": "VASP 6.6.1, with our DFT code for the band gap and the permittivities, and pydefect 0.10.1 for the correction", "known_error": "Seven anion vacancies' levels were 0.5 eV from measured ones on average."}, "notes": ["Charges from +2 to 0 were calculated, in a supercell of 54 atoms whose images lie 12.9 Å apart. There, at one mean-value k-point, away from Γ, VASP relaxed seven defect structures with PBEsol, and then, with r²SCAN+rVV10, the best at each charge that the defect held. A relaxation stops, often at its first step in the second functional, once it is predicted to gain under 4 meV more in the first or 8 meV in the second, and that gain is counted. One that runs out of steps may have up to 50 meV left. The size correction (after Kumagai and Oba) uses a static permittivity of 10.3.", "The remaining notes are on the crystal's structure and ground state.", "The gap in r²SCAN+rVV10 is typically 20 to 30% too narrow, by our tests.", "With spin–orbit coupling a gap in r²SCAN+rVV10 is usually too narrow, so it needn't be nearer the real one than the gap without."], "caution": "Some of these results are doubtful; see the notes after them.", "structure": {"cell": {"a": 6.082}, "sites": [["Zn", "4a", 0, 0, 0], ["Te", "4c", 0.25, 0.25, 0.25]], "relaxed_in": "r²SCAN+rVV10", "starting_structure": "a calculated one from the Materials Project"}, "values": {"host_band_gap_eV": 2.32, "stable_charges": null, "transition_levels": [{"charges": "+2/0", "above_valence_band_eV": 0.98, "below_conduction_band_eV": 1.34}]}, "ground_state": {"method": "r²SCAN+rVV10", "program": "our DFT code", "energy_above_hull_meV_per_atom": 0, "magnetic_order": "none"}, "notes_on_the_results": {"notes": ["VASP then ran HSE06 on three of the defect's structures and on the perfect cell, with the atoms held. Those are the states that were stable in r²SCAN or might become so, and the hybrid hasn't tested any other charge. The valence-band top is the perfect cell's highest level, moved by r²SCAN's step from its k-point to the true top, and the gap of 2.3 eV is HSE06's by our DFT code. These values leave out spin–orbit coupling, which narrows the ground state's gap by 0.28 eV.", "The study in r²SCAN has these doubts. A separate search, for the crystal's doping limits, found this defect lower, with a formation energy at the valence-band top of 4.32 eV at a charge of −1, 5.54 eV at −2 and 8.00 eV at −3. So which charges are stable isn't settled, nor is any level or energy that this undercuts. With the Fermi level at the conduction-band bottom, Zn on Te's site and a distant vacancy of Zn together cost 2.4 eV less, so there this vacancy may turn into such a pair. The hybrid ran only on its structures, so a level beside a charge of −1, −2 and −3 isn't settled here either.", "As the Fermi level rises through the gap, the defect's charge seems to go from +2 to 0. (+2/0) lies 0.98 eV above the valence-band top and 1.34 eV below the conduction-band bottom. It takes more than one electron at once (negative U), and there the charge +1 lies 0.45 eV higher. No negative state was found to be stable in the gap.", "Counting from the valence-band top, the study from r²SCAN+rVV10's energies, in the same gap, has (+2/0) at 0.82 eV.", "At a charge of +2, its 4 nearest Zn (at first 2.63 Å away) move about 0.6 Å outwards. At a charge of 0, its 4 nearest Zn (at first 2.63 Å away) move by up to 0.6 Å outwards and 0.8 Å inwards.", "No run was made at a negative charge, since the search stops where PBEsol shows no level of the defect's own for more electrons, so such a state isn't ruled out.", "The remaining notes are on the crystal's structure and ground state.", "The crystal's relaxation began in space group P3_1 with 6 atoms in the primitive cell, and ended within 0.03 Å of the higher symmetry of space group F-43m."]}, "run_times": {"this_property": ["Our DFT code, r²SCAN single point, 2 runs (2 atoms): 4 s (6×6×6 k-mesh) and 6 s (9×9×9 k-mesh) on 4 vCPUs.", "Our DFT code, r²SCAN single point with band energies, 3 runs (2 atoms): from 5 s (7×7×7 k-mesh, bands at 4 k-points) to 7 s (6×6×6 k-mesh, bands at 45 k-points) on 4 vCPUs (AMD EPYC), summing to 18 s.", "Our DFT code, HSE06 single point with band energies (2 atoms, 6×6×6 k-mesh, bands at 3 k-points): 13 s on 16 vCPUs (AMD EPYC).", "Our DFT code, r²SCAN DFPT Γ-point phonons, permittivity and Born charges with their ground state (2 atoms, 7×7×7 k-mesh, further k-points of its own for the field's response): 16 s on 4 vCPUs (AMD EPYC).", "pydefect, finite-size charge corrections, 8 runs: 2 s each on 4 vCPUs (Intel Xeon), summing to 16 s.", "Its runs, timed or not, include those on the perfect crystal, and the semilocal search for the defect's structures."]}}